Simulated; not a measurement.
{"material": "FeAl on ZnO(000-1)", "family": "contacts to zinc oxide and gallium oxide", "design": {"semiconductor": "ZnO", "face": "(000-1)", "contact": "FeAl"}, "method": "Our DFT code. The contact is strained by up to 7% to fit the semiconductor's face, in up to eight orientations. For each, the learned potential PET-MAD searches where the two crystals end and how their outer atoms lie. Cells are ranked by its interface energy plus its energy for straining 1 nm of the contact. The lowest four, of those within 0.4 J/m² of the lowest, are relaxed in r²SCAN with PAW at 480 eV. Each alternates semiconductor and contact, with no vacuum and two interfaces, which are searched separately. Unless the face is polar, its barrier is the mean of the two. The electrostatic potential in the semiconductor's middle places the bulk's HSE06 band edges against r²SCAN's Fermi level, and the result is the mean over the cells. A cell's k-mesh is shifted to leave out the zone's centre and its other high-symmetry points, so that r²SCAN's narrow gap holds the Fermi level back less. VASP supplied the edges' small steps from the k-mesh to the true extrema, and the valence edge's rise by spin–orbit coupling.", "check_against_measurements": {"summary": "This method failed its comparison with measurements on such contacts. Against published electron barriers of 28 contacts on ZnO and β-Ga₂O₃, it was 0.57 eV off (root mean square), and 0.28 eV too low on average. The difference between two contacts was 0.75 eV off, which is worse than the 0.25 eV of predicting none, as it makes barriers vary with the metal far more than measured ones do. Compounds and interface energies are unchecked. That comparison came before the search was made to favour stoichiometric faces, and a rerun of most of its cases was still worse than predicting none. The calculated gaps of ZnO and β-Ga₂O₃ are only 2.50 and 4.19 eV, against a measured 3.35 (as quoted in Allen's thesis, University of Canterbury, 2008) and 4.88 (as quoted by Mock et al., Physical Review B 96, 245205, 2017), so hole barriers are probably too low. So these values are this method's, and aren't known to be a real contact's.", "properties": {}}, "no_result": "3 of its 3 cells gave no result, as their electrons didn't reach self-consistency, their distances or energies were impossible, or their runs were lost.", "run_times": ["structure search with the learned potential PET-MAD, 5 runs (106 to 223 atoms): 607 to 1,236 s each on 16 vCPUs (AMD EPYC)."]}